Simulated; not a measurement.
{"formula": "SnSeS", "space_group": "P3m1", "property": "point defect", "of": {"defect": "Sb on Sn's site"}, "method": {"name": "HSE06 supercell at one k-point, with the atoms held where r²SCAN+rVV10 left them after a search in PBEsol, and corrected for its size", "program": "VASP 6.6.1, with our DFT code for the band gap and the permittivities, and pydefect 0.10.1 for the correction"}, "notes": ["Charges from +1 to −1 were calculated, in a supercell of 54 atoms whose images lie 11.2 Å apart. There, at one mean-value k-point, away from Γ, VASP relaxed eleven defect structures with PBEsol, and then, with r²SCAN+rVV10, the best at each charge that the defect held. A relaxation stops, often at its first step in the second functional, once it is predicted to gain under 4 meV more in the first or 8 meV in the second, and that gain is counted. One that runs out of steps may have up to 50 meV left. The size correction (after Kumagai and Oba) uses a static permittivity of 6.7 to 19.0 by axis.", "Only the nearest neighbours are listed, so longer bonds may be left out.", "The remaining notes are on the crystal's structure and ground state.", "The gap in r²SCAN+rVV10 is typically 20 to 30% too narrow, by our tests.", "With spin–orbit coupling a gap in r²SCAN+rVV10 is usually too narrow, so it needn't be nearer the real one than the gap without."], "caution": "Some of these results are doubtful; see the notes after them.", "structure": {"cell": {"a": 3.744, "c": 6.097}, "sites": [["Sn", "1a", 0, 0, 0], ["Se", "1b", "1/3", "2/3", 0.2611], ["S", "1c", "2/3", "1/3", 0.7624]], "relaxed_in": "r²SCAN+rVV10", "starting_structure": "a calculated one from the Materials Project"}, "values": {"host_band_gap_eV": 1.62, "stable_charges": null, "transition_levels": [{"charges": "+1/-1", "above_valence_band_eV": null, "below_conduction_band_eV": null}]}, "ground_state": {"method": "r²SCAN+rVV10", "program": "our DFT code", "energy_above_hull_meV_per_atom": 14, "magnetic_order": "none"}, "notes_on_the_results": {"notes": ["VASP then ran HSE06 on two of the defect's structures and on the perfect cell, with the atoms held. Those are the states that were stable in r²SCAN or might become so, and the hybrid hasn't tested any other charge. The valence-band top is the perfect cell's highest level, moved by r²SCAN's step from its k-point to the true top, and the gap of 1.6 eV is HSE06's by our DFT code. These values leave out spin–orbit coupling, which narrows the ground state's gap by 0.12 eV.", "As the Fermi level rises through the gap, the defect's charge seems to go from +1 to −1. (+1/−1) isn't settled: at a charge of 0, the search for a trapped electron found only one that has at most a quarter of its orbital on any one atom, and whose depth this method can't give. Such a carrier can still be a small polaron that one atom shares with its neighbours. By r²SCAN or r²SCAN+rVV10, with the self-interaction taken out, most that we examined had over two thirds of their orbital on seven atoms. Whatever that state's energy, the charges +1 and −1 cross 1.16 eV above the valence-band top and 0.46 eV below the conduction-band bottom, so the donor level is at least that deep. The charge of −1 may not be stable at all, since the state at a charge of 0 may lie lower.", "Counting from the valence-band top, the study from r²SCAN+rVV10's energies, in the same gap, has (+1/−1) unsettled at 1.06 eV. Not all of that study's levels are settled.", "At a charge of +1, it has 3 S at 2.57 Å and 3 Se at 2.66 Å, where Sn had 3 S at 2.60 Å and 3 Se at 2.68 Å. At a charge of −1, it has 3 Se at 2.76 Å and 3 S at 2.77 Å, where Sn had 3 S at 2.60 Å and 3 Se at 2.68 Å.", "The remaining notes are on the crystal's structure and ground state.", "Another structure of this formula, one from OQMD in space group Pmn2_1, lies 9 meV per atom below the crystal."], "on_the_method": {"known_error": "Twenty donors' levels were 0.13 eV from measured ones on average, but the eight deeper than 0.1 eV were 0.3 off and the worst 1.2."}}, "run_times": {"this_property": ["Our DFT code, r²SCAN single point, 2 runs (3 atoms): 6 s (144 k-points) and 11 s (600 k-points) on 4 vCPUs (AMD EPYC).", "Our DFT code, r²SCAN single point with band energies, 3 runs (3 atoms, 144 k-points): from 6 s (bands at 35 k-points) to 8 s (bands at 127 k-points) on 4 vCPUs (AMD EPYC), summing to 20 s.", "Our DFT code, HSE06 single point with band energies (3 atoms, 243 k-points, bands at 5 k-points): 41 s on 16 vCPUs (Intel Xeon).", "Our DFT code, r²SCAN single point with band energies (3 atoms, 288 k-points, bands at 4 k-points): 4 s on 4 vCPUs (Intel Xeon).", "Our DFT code, r²SCAN DFPT Γ-point phonons, permittivity and Born charges with their ground state (3 atoms, 243 k-points, further k-points of its own for the field's response): 44 s on 4 vCPUs (Intel Xeon).", "pydefect, finite-size charge corrections, 19 runs: 2 to 3 s each on 4 vCPUs, summing to 46 s.", "Its runs, timed or not, include those on the perfect crystal, and the semilocal search for the defect's structures."]}}